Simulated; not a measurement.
{"formula": "C40H24F4N2O8Ru2", "space_group": "P-1", "property": "magnetic moments under pressure", "method": {"name": "r²SCAN+rVV10, from cells of slightly less and more volume with the shape and atoms relaxed, at 0 K", "program": "dft", "known_error": "In our tests of r²SCAN on three strongly magnetic metals, the net moment's fall with pressure was within 12% of the measured one in two of them, but three times too small in YFe₂, and in 29 crystals whose d ln m/d ln V was 1 or more, another meta-GGA found no magnetic order in half, and typically differed by a factor of two in the rest."}, "notes": ["Its molecules, chains or layers are only weakly bound to one another, so the modulus, and any slope per GPa, is rough.", "The remaining notes are on the crystal's structure and ground state.", "Without a U, r²SCAN+rVV10 can turn an insulating salt or complex with moments into a metal.", "r²SCAN+rVV10 can give a metal moments that are too large, or that the real one lacks, and can choose the wrong order."], "caution": "The crystal's structure or ground state is in some doubt; see the notes after the results.", "structure": {"cell": {"a": 9.792, "b": 10.878, "c": 11.201, "alpha": 66.09, "beta": 66.02, "gamma": 65.06}, "sites": [["N", "2i", 0.1503, 0.4681, 0.0149], ["H", "2i", 0.0134, 0.8497, 0.1312], ["H", "2i", 0.1032, 0.4509, 0.5723], ["H", "2i", 0.1468, 0.9167, 0.8153], ["H", "2i", 0.1374, 0.4818, 0.2468], ["H", "2i", 0.253, 0.0704, 0.6677], ["H", "2i", 0.2632, 0.2247, 0.4299], ["H", "2i", 0.2726, 0.1516, 0.1397], ["H", "2i", 0.295, 0.7458, 0.6155], ["H", "2i", 0.3649, 0.3812, 0.6046], ["H", "2i", 0.3024, 0.906, 0.3781], ["H", "2i", 0.3853, 0.3831, 0.8151], ["H", "2i", 0.4327, 0.9218, 0.0827], ["Ru", "2i", 0.3882, 0.482, 0.0097], ["C", "2i", -0.0203, 0.0428, 0.1653], ["C", "2i", 0.0159, 0.5087, 0.1111], ["C", "2i", 0.0233, 0.512, 0.2335], ["C", "2i", 0.0564, 0.1228, 0.1682], ["C", "2i", 0.1108, 0.451, 0.6662], ["C", "2i", 0.0689, 0.9158, 0.1341], ["C", "2i", 0.1358, 0.4567, 0.9049], ["C", "2i", 0.2596, 0.4119, 0.6841], ["C", "2i", 0.2182, 0.0841, 0.1378], ["C", "2i", 0.2324, 0.8723, 0.1043], ["C", "2i", 0.2717, 0.4133, 0.8009], ["C", "2i", 0.306, 0.9571, 0.1058], ["C", "2i", 0.3513, 0.1104, 0.6043], ["C", "2i", 0.3278, 0.7378, 0.0693], ["C", "2i", 0.3572, 0.1966, 0.4727], ["C", "2i", 0.3926, 0.7875, 0.5531], ["C", "2i", 0.3961, 0.8757, 0.4219], ["C", "2i", 0.4754, 0.075, 0.6539], ["C", "2i", 0.4848, 0.2483, 0.3934], ["C", "2i", 0.4893, 0.3399, 0.2531], ["O", "2i", 0.2578, 0.6652, 0.065], ["O", "2i", 0.3809, 0.3604, 0.2058], ["O", "2i", 0.3998, 0.6061, 0.8134], ["O", "2i", 0.476, 0.7009, 0.0452], ["F", "2i", 0.0315, 0.7567, 0.7968], ["F", "2i", 0.4702, -0.0112, 0.7811]], "relaxed_in": "r²SCAN+rVV10", "starting_structure": "a measured one from the Crystallography Open Database"}, "values": {"log_moment_slope_with_log_volume": null, "hydrostatic_bulk_modulus_GPa": 9.2}, "ground_state": {"method": "r²SCAN+rVV10", "program": "dft", "energy_above_hull_meV_per_atom": 269, "magnetic_order": "ferromagnetic", "kind_of_order_is_decided_in_this_method": false}, "notes_on_the_results": {"notes": ["With 2% less and more volume (steps of 0.02 in ln V), and the shape and atoms relaxed, in the same magnetic order, the pressure changes by +0.20 and −0.17 GPa, which is a bulk modulus of 9.2 GPa. Each 1% of volume changes a by 0.23%, b by 0.29% and c by 0.51%, and the angles too.", "The moments are too weak for a slope, at 0.034 μB per atom. From the squeezed cell to the stretched one, the integral of the spin density's size is 0.034, 0.034 and 0.033 μB per atom.", "The remaining notes are on the crystal's structure and ground state.", "The crystal's relaxation moved far from the starting structure.", "Its volume ends 5% smaller than in the measured structure from which it began. The calculation leaves out thermal and zero-point expansion.", "The magnetic order is undecided, since the lowest states are too close to rank with confidence.", "The ground state's Fermi level lies less than 0.1 eV above a gap of about 0.6 eV, with 1 electron between them for every 80 atoms, and about 1.0 eV below a gap of about 0.4 eV, with 4 holes between them for every 80 atoms.", "The ground state leaves out spin–orbit coupling, which is strong on Ru, and can change or remove the moments, and with them the order and any gap."]}, "run_times": {"this_property": ["r²SCAN+rVV10 relaxation in a fixed cell, 11 runs (80 atoms, 100 k-points, spin-polarised): from 4.9 min to 14 min (both of those: 4 steps) on 16 vCPUs, summing to 89 min."]}}